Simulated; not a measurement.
{"formula": "CaY2Pd4Ga2", "space_group": "C2/m", "property": "plasma frequency and Fermi velocity", "method": {"name": "r²SCAN", "program": "The DFT code and BoltzTraP2 26.3.1", "known_error": "In our tests on 28 metals, its plasma frequencies missed the measured ones by 13% in the median and were mostly too high, most of all in the magnets Fe and FeSn, at 1.7 and 2.6 times the measured."}, "notes": ["BoltzTraP2 interpolated the bands from 2393 irreducible k-points. The sums over the Fermi surface are at 300 K, without spin–orbit coupling. The plasma frequency is Drude's, unscreened. All electrons are taken to have one mean free path λ, which isn't calculated. Correlations that make electrons heavier are left out."], "structure": {"cell": {"a": 10.189, "b": 4.282, "c": 8.547, "beta": 96.72}, "sites": [["Ca", "2a", 0, 0, 0], ["Y", "4i", 0.379, 0, 0.6173], ["Pd", "4i", 0.0917, 0, 0.6289], ["Pd", "4i", 0.2745, 0, 0.9083], ["Ga", "4i", 0.3168, 0, 0.2191]], "relaxed_in": "r²SCAN", "starting_structure": "a calculated one from the Open Quantum Materials Database"}, "values": {"plasma_frequency_eV": 3.84, "rms_fermi_velocity_1e5_m_per_s": 4.81, "resistivity_times_mean_free_path_1e-16_ohm_m2": 17.5, "lowest_plasma_frequency_eV": 2.78, "highest_plasma_frequency_eV": 4.96, "resistivity_times_mean_free_path_along_best_axis_1e-16_ohm_m2": 11.8, "resistivity_times_mean_free_path_along_worst_axis_1e-16_ohm_m2": 28.9}, "ground_state": {"method": "r²SCAN", "program": "dft", "energy_above_hull_meV_per_atom": 57, "magnetic_order": "none"}, "notes_on_the_results": {"notes": ["The plasma frequency is 4.96 eV along b, 3.46 at 5° from c and 2.78 at 5° from the normal to the bc plane, with a root mean square of 3.84. On their own k-mesh, these sums have 0.50 states per eV and atom at the Fermi level.", "The resistivity times λ is 11.8 × 10⁻¹⁶ Ω m² along b, 19.4 at 7° from c and 28.9 at 7° from the normal to the bc plane, with a harmonic mean of 17.5."]}, "run_times": {"this_property": ["r²SCAN single point with band energies, 8 runs (9 atoms, 240 k-points): from 10 s (bands at 124 k-points) to 71 s (bands at 320 k-points) on 16 vCPUs, summing to 3.7 min.", "BoltzTraP2, band interpolation and Boltzmann transport, 4 runs (9 atoms): from 3 s (5 bands, 124 irreducible k-points) to 25 s (6 bands, 2,393 irreducible k-points) on 4 vCPUs (AMD EPYC), summing to 37 s.", "Together these used 61 vCPU-minutes."]}}